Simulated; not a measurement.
{"formula": "CaMo6Te8", "space_group": "R-3", "property": "optical response and colour of a metal", "method": {"name": "r²SCAN+rVV10", "program": "dft", "known_error": "In our tests on 21 metals, its reflectance near 633 nm missed the measured one by 4 percentage points in the median, but by 19 to 28 in copper, TiN and AuAl₂, and in an earlier test by 38 in VN."}, "notes": ["The spectrum is that of independent particles, without local fields or spin–orbit coupling. The free electrons' damping isn't calculated, but taken as 0.1 eV. The transitions between bands are smeared by 0.1 eV, and their lifetimes, which would smooth peaks and dips, are left out.", "A reflectance is a flat surface's at normal incidence, and the colour is that of its mirror reflection in daylight. They and ε are means over polarisations. The film is free-standing and has that mean ε, and the sunlight is AM1.5G. The sphere is far smaller than the wavelength, and a value for a range is a mean over photon energy.", "The lowest plasmon is taken as the first energy at which ε₁ rises through zero with an ε₂ under 2, or under 5 if that zero is sharp. The strongest peak of energy loss can lie far higher. Over 8 eV ε₁ often grazes zero, so the plasmon can be many eV wide, and another zero could have counted. Its energy hasn't been tested against measurement."], "structure": {"cell": {"a": 10.106, "c": 12.661}, "sites": [["Ca", "3a", 0, 0, 0], ["Mo", "18f", 0.0121, 0.1591, 0.4119], ["Te", "6c", 0, 0, 0.2379], ["Te", "18f", -0.0025, 0.3626, 0.2503]], "relaxed_in": "r²SCAN+rVV10", "starting_structure": "a guess, made by putting other elements into another crystal's structure, and relaxing or resizing it with learned potentials"}, "values": {"unscreened_plasma_energy_of_free_electrons_eV": 1.1, "least_unscreened_plasma_energy_over_polarisations_eV": 0.79, "polarisation_of_plasmon_and_onset": "across c", "lowest_plasmon_eV": 19.22, "interband_onset_eV": null, "reflectance_percent": {"450 nm": 45, "550 nm": 41, "633 nm": 44, "650 nm": 43}, "permittivity_at_633_nm": {"ε1": 19, "ε2": 11}, "interband_ε2": {"0.5 eV": 13, "0.75 eV": 12, "1 eV": 7.6, "1.25 eV": 5.2, "1.5 eV": 6.5, "2 eV": 12, "3 eV": 17, "5 eV": 11}, "colour_CIELAB": {"L*": 71, "a*": 3, "b*": -2, "C*": 4}, "sunlight_absorbed_by_an_opaque_piece_percent": 60, "daylight_through_a_10_nm_film_percent": 29, "width_of_hyperbolic_range_eV": 0.0, "absorption_of_a_small_sphere_in_water_um2_per_um3": {"400 to 700 nm": 6.6, "700 to 1350 nm": 2.7}, "mean_interband_ε2_from_800_to_2500_nm": 8.2}, "ground_state": {"method": "r²SCAN+rVV10", "program": "dft", "energy_above_hull_meV_per_atom": 27, "magnetic_order": "none"}, "notes_on_the_results": {"notes": ["The free electrons' plasma energy is 1.10 eV (1.2 across c and 0.8 along c). The plasmon is given for light polarised across c, where the crystal conducts best. That polarisation's ε₁ first rises through zero at 0.13 eV, but with an ε₂ of 101 that is too damped to count as a plasmon. The lowest zero that is sharp, or has little loss, is the plasmon at 19.22 eV.", "Up to 8 eV, the mean ε₂ of the transitions between bands has a local peak of 20 at 3.5 eV. For light polarised across c, the ε₂ of the transitions between bands is already over 1 at 0.3 eV, the lowest energy that is looked at, so no onset is given. A clear window, in which it stays under 1 just above the plasmon, is looked for only where the plasmon lies under 5 eV.", "Between 0.5 and 5 eV, a small sphere of it in water absorbs with its most prominent peak at 0.96 eV, where its cross-section for each volume is 3.5 μm² per μm³ and ε is 9.1 + 10i for the polarisation that absorbs most. By 5 eV that cross-section has risen further, to 50. The sphere's plasmon needs ε₁ near −3.5 and a small ε₂.", "From 0.3 eV, the lowest energy that is looked at, to 0.45 eV, ε₁ is negative for one polarisation and positive for another. But to count as hyperbolic it has to be larger in size than ε₂ in both, and no such range is 0.05 eV wide. Within that stretch it comes nearest at 0.36 eV, where ε is −2.6 + 32i across c and 7.3 + 20i along c."]}, "run_times": {"this_property": ["r²SCAN+rVV10 single point with independent-particle optics (15 atoms, 196 k-points, 98-point k-mesh for the optics, 251 bands, k·p interpolation between the k-points): 41 s on 16 vCPUs (AMD EPYC)."]}}